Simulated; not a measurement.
{"formula": "Mg6Ni2Sn", "space_group": "Immm", "property": "Mössbauer parameters", "of": {"nucleus": "119Sn"}, "method": {"name": "r²SCAN", "program": "dft", "known_error": "In our tests its isomer shifts missed 27 measured ones by 0.12 mm/s on average, and its splittings were typically a quarter off, and too large for tin(II)."}, "notes": ["The parameters are for atoms at rest. Velocities are for the γ ray of 23.87 keV. The splitting has the sign of eQVzz, for the excited level's tabulated quadrupole moment Q of −132 mb (Stone, IAEA, INDC(NDS)-0833, 2021). A site's number counts its element's sites in the structure's order.", "The isomer shift is against CaSnO₃ or SnO₂, from the density at the nucleus by a straight line that is fitted to the measured shifts of 27 sites. How well it ranks similar crystals hasn't been tested.", "Spin–orbit coupling is left out, which can move the gradients at and beside Sn. In our tests it moved some heavy elements' by next to nothing, and Bi's in Bi₂Se₃ by over half."], "structure": {"cell": {"a": 8.239, "b": 8.912, "c": 9.363}, "sites": [["Mg", "8l", 0, 0.187, 0.167], ["Mg", "8m", 0.2869, 0, 0.2508], ["Mg", "8n", 0.3164, 0.2868, 0], ["Ni", "4e", 0.1674, 0, 0], ["Ni", "4i", 0, 0, 0.3775], ["Sn", "2b", 0, 0.5, 0.5], ["Sn", "2d", 0.5, 0, 0.5]], "relaxed_in": "r²SCAN", "starting_structure": "a calculated one from the Alexandria database"}, "values": {"sites": {"Sn1": {"isomer_shift_mm_per_s": 1.84, "quadrupole_splitting_mm_per_s": -0.36, "Vzz_1e21_V_per_m2": 4.25, "asymmetry": 0.43, "Vzz_axis": "along b"}, "Sn2": {"isomer_shift_mm_per_s": 2.07, "quadrupole_splitting_mm_per_s": 0.48, "Vzz_1e21_V_per_m2": -5.71, "asymmetry": 0.17, "Vzz_axis": "along c"}}, "mean_isomer_shift_mm_per_s": 1.96}, "ground_state": {"method": "r²SCAN", "program": "dft", "energy_above_hull_meV_per_atom": 58, "magnetic_order": "none"}, "notes_on_the_results": {"notes": ["By Löwdin's projections, Sn1's valence shell holds 1.73 s and 4.15 p electrons, of which the p orbital along the axis of Vzz holds 1.36 electrons, and the two across it 1.39 each on average; Sn2's valence shell holds 1.79 s and 4.27 p electrons, of which the p orbital along the axis of Vzz holds 1.47 electrons, and the two across it 1.40 each on average. These counts move charge from anions to cations, so they compare only between sites with like neighbours, and to about 0.03 electron. In our tests an imbalance of under 0.2 electron followed the gradient poorly. In a few test crystals an s electron was worth about +3.6 mm/s of shift, and a p electron −0.4."]}, "run_times": {"this_property": ["r²SCAN single point with electric field gradients, 2 runs (18 atoms): 21 s (256 k-points) and 47 s (576 k-points) on 16 vCPUs (Intel Xeon).", "r²SCAN single point (18 atoms, 256 k-points): 35 s on 16 vCPUs (Intel Xeon).", "Together these used 27 vCPU-minutes."]}}